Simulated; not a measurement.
{"formula": "La5Cu2Sn", "space_group": "I4/mcm", "property": "magnetic ground state among collinear orders", "method": {"name": "r²SCAN", "program": "dft", "known_error": "On metals with no moment on V to Ni or in an f shell in our tests, it told rightly whether a magnet has a net moment or is an antiferromagnet in 4 of 7, gave moments to 7 of 18 that have no magnetic order, and made weak magnets' moments several times too large. Its competing phases and elements may have used any of our builds. Put on one zero, their energies agreed within 0.13 meV per atom in nine of ten, but about one magnetic run in fifty ended in another state."}, "notes": ["The moments are spins alone, and a site's is that within a sphere whose radius is about 0.4 of its atom's shortest bond.", "A label such as La2 counts that element's sites, in the structure's order.", "The values with spin–orbit coupling rest on a further run, with no atom moved and the spins started along c. All the others leave it out.", "The polarisation is averaged over about 0.1 eV."], "caution": "Some of these results are doubtful; see the notes after them.", "values": {"magnetic_order": "ferromagnetic", "kind_of_order_is_decided_in_this_method": true, "net_moment_μB_per_formula_unit": 1.15, "magnetisation_T": 0.057, "site_moments_μB": {"La2": 0.09}, "spin_polarisation_at_fermi_level_percent": 3, "with_spin_orbit": {"net_spin_moment_μB_per_formula_unit": 0.67}, "without_it_on_the_same_k_points": {"net_spin_moment_μB_per_formula_unit": 0.67}, "list_of_orders": [{"order": "parallel spins", "energy_meV_per_magnetic_atom": 0}, {"order": "no moments", "energy_meV_per_magnetic_atom": 8.6}]}, "structure": {"cell": {"a": 8.35, "c": 13.579}, "sites": [["La", "4c", 0, 0, 0], ["La", "16l", 0.1577, 0.6577, 0.1424], ["Cu", "8h", 0.3748, 0.8748, 0], ["Sn", "4a", 0, 0, 0.25]], "relaxed_in": "r²SCAN", "starting_structure": "a calculated one from the Alexandria database"}, "ground_state": {"method": "r²SCAN", "program": "dft", "energy_above_hull_meV_per_atom": 22}, "notes_on_the_results": {"notes": ["By their coarse meshes of k-points, the list's energies can be several meV off.", "DFT often gives a metal weak moments that the real one lacks, so this one's may not be real.", "This is the lowest state found from seven collinear starts. The list's distances and energies, per magnetic atom, are from rougher runs with fewer k-points, on the structure relaxed from parallel spins. With the two compared states relaxed and with the full k-points, the best other state lies 6.2 meV per magnetic atom higher. The atoms that count as magnetic here are 4/5 of the La.", "Its states at the Fermi level have no value with spin–orbit coupling, since the ground state and the further runs with it and without it don't all have the same net moment, which may or may not be the coupling's doing."]}}